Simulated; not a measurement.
{"formula": "SrPdO(PO4)", "space_group": "C2/c", "property": "optical response and colour of a metal", "method": {"name": "r²SCAN", "program": "dft", "known_error": "In our tests on 21 metals, its reflectance near 633 nm missed the measured one by 4 percentage points in the median, but by 19 to 28 in copper, TiN and AuAl₂, and in an earlier test by 38 in VN."}, "notes": ["The spectrum is that of independent particles, without local fields or spin–orbit coupling. The free electrons' damping isn't calculated, but taken as 0.1 eV. The transitions between bands are smeared by 0.1 eV, and their lifetimes, which would smooth peaks and dips, are left out.", "A reflectance is a flat surface's at normal incidence, and the colour is that of its mirror reflection in daylight. They and ε are means over polarisations. The film is free-standing and has that mean ε, and the sunlight is AM1.5G. The sphere is far smaller than the wavelength, and a value for a range is a mean over photon energy.", "The lowest plasmon is taken as the first energy at which ε₁ rises through zero with an ε₂ under 2, or under 5 if that zero is sharp. The strongest peak of energy loss can lie far higher."], "caution": "Some of these results are doubtful; see the notes after them.", "values": {"unscreened_plasma_energy_of_free_electrons_eV": 1.76, "least_unscreened_plasma_energy_over_polarisations_eV": 0.3, "polarisation_of_plasmon_and_onset": "in the direction in which the crystal conducts best", "lowest_plasmon_eV": 1.38, "interband_onset_eV": null, "width_of_clear_window_above_plasmon_eV": 0.67, "reflectance_percent": {"450 nm": 22, "550 nm": 21, "633 nm": 12, "650 nm": 12}, "permittivity_at_633_nm": {"ε1": 4.4, "ε2": 0.68}, "interband_ε2": {"0.5 eV": 5.9, "0.75 eV": 4.3, "1 eV": 1.8, "1.25 eV": 0.77, "1.5 eV": 1.1, "2 eV": 0.59, "3 eV": 2.8, "5 eV": 0.83}, "colour_CIELAB": {"L*": 52, "a*": -14, "b*": -4, "C*": 15}, "sunlight_absorbed_by_an_opaque_piece_percent": 78, "daylight_through_a_10_nm_film_percent": 70, "width_of_hyperbolic_range_eV": 1.02, "absorption_of_a_small_sphere_in_water_um2_per_um3": {"400 to 700 nm": 10, "700 to 1350 nm": 9.9}, "mean_interband_ε2_from_800_to_2500_nm": 2.6}, "structure": {"cell": {"a": 6.45, "b": 10.47, "c": 6.745, "beta": 114.03}, "sites": [["Sr", "4e", 0, 0.3327, 0.25], ["Pd", "4a", 0, 0, 0], ["P", "4e", 0, 0.6495, 0.25], ["O", "4e", 0, 0.0797, 0.25], ["O", "8f", 0.1188, 0.2702, 0.64], ["O", "8f", 0.1703, 0.4413, 0.9274]], "relaxed_in": "r²SCAN", "starting_structure": "a calculated one from the Alexandria database"}, "ground_state": {"method": "r²SCAN", "program": "dft", "energy_above_hull_meV_per_atom": 96, "magnetic_order": "none"}, "notes_on_the_results": {"notes": ["The free electrons' plasma energy is 1.76 eV (3.0 along c, 0.5 along b and 0.3 perpendicular to the bc plane). The plasmon is given for light polarised in the direction in which the crystal conducts best. With the transitions between bands, the lowest plasmon lies at 1.38 eV, where that polarisation's ε₁ rises through zero and ε₂, with the free electrons' part, is 0.76.", "Up to 8 eV, the mean ε₂ of the transitions between bands has local peaks of 1.4 at 1.6 eV, 6.5 at 2.4 eV and 1.8 at 5.4 eV. For light polarised in the direction in which the crystal conducts best, the ε₂ of the transitions between bands is already over 1 at 0.3 eV, the lowest energy that is looked at, so no onset is given. But it falls under 1 higher up. Counting only energies below 5 eV, it stays there longest from 3.81 eV, and that stretch ends at 5.10 eV. It stays under 1 from the plasmon up to 2.05 eV, which is a clear window of 0.67 eV.", "At 633 nm, by axis, ε is 3.1 + 0.81i along b, 3.4 + 0.62i perpendicular to the bc plane and 6.6 + 0.61i along c. Depending on the polarisation, the reflectance runs from 9 to 19%, a contrast of 11 points by the unrounded values.", "Between 0.5 and 5 eV, a small sphere of it in water absorbs with its most prominent peak at 3.32 eV, where its cross-section for each volume is 42 μm² per μm³ and ε is −2.2 + 2.7i for the polarisation that absorbs most. The sphere's plasmon needs ε₁ near −3.5 and a small ε₂.", "From 0.3 eV, the lowest energy that is looked at, to 1.32 eV the crystal is hyperbolic: ε₁ is negative for one polarisation and positive for another, and in both larger in size than ε₂. The loss matters least at 1.04 eV, where ε is −6.4 + 2.0i along c and 3.9 + 1.1i perpendicular to the bc plane. Its upper end is set by the negative ε₁, and just beyond it ε is −0.73 + 0.80i along c.", "Its free electrons move almost only along one direction. Such a metal often opens a gap by a Peierls distortion, which needs a larger cell or less symmetry than the relaxation allows."]}, "run_times": {"this_property": ["r²SCAN single point with independent-particle optics (16 atoms, 294 k-points, 150 bands, k·p interpolation between the k-points): 68 s on 16 vCPUs (AMD EPYC)."]}}